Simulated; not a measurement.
{"material": "amorphous Si₈₈Mg₁₂ oxynitride with 59% N", "nominal_atomic_percent": {"Mg": 4.89, "N": 34.94, "O": 24.28, "Si": 35.89}, "how_its_cells_were_made": "The learned potential PET-MAD-S 1.6 cooled 6 melts of about 102 atoms (starting temperature 3700 to 4100 K) at 81 to 91 K/ps, with its pressure corrected to DFT's, to 45% of their starting temperature, and then to 300 K in a few ps. VASP, in r²SCAN+rVV10 without spin, then relaxed each glass's atoms and volume at 0 K. Springs kept the hot anions from pairing. So fast a quench leaves more disorder than a real glass has, and the composition may really crystallise or unmix.", "cells": 6, "density": {"method": "The volume that VASP's r²SCAN+rVV10 gave after the learned potential's quench.", "known_error": "It was 4% from the measured density (root mean square) in 45 oxide glasses and dense films.", "g_per_cm3": 2.89}, "thermal_conductivity": {"method": "Calculated by the harmonic theory of Allen and Feldman, in r²SCAN+rVV10 without spin, by our plane-wave PAW DFT code. That relaxed each cell's atoms again at its volume, to 0.003 eV/Å, and found its force constants by perturbation theory, at 500 eV and Γ. They were interpolated to 4×4×4 wavevectors, with the long-ranged forces of the Born charges. A mode's diffusivity sums its couplings to the others by the heat flux, and we gave that sum's delta function a Gaussian's standard deviation of 1.6 to 1.7 meV, which is four spacings of the lower half of the modes. The modes have Bose–Einstein statistics, and the structure is frozen at every temperature. Anharmonicity, the long free paths of sound waves, any electrons' heat and a film's interfaces are left out.", "known_error": "It usually reads low, and it failed its check on films. For about 55 bulk oxide glasses at room temperature, it gave a median 0.8 of the measured value, and 0.65 to 1.1 for eight in ten. About a quarter of those were measured as diffusivities, which we multiplied by our own heat capacities. For 19 oxide and nitride films the median was 0.8 too, but that range was 0.5 to 1.6, and it predicted the changes between one laboratory's films no better than assuming none. In–Zn and In–Ga–Zn oxides read 0.45 to 0.75, and no oxide of Hf or Zr could be checked. Other temperatures are nearly unchecked, and the cold values can be much lower still, as Si₃N₄'s was at 100 K.", "numerical_tests": "In tests on three to fourteen oxide cells each, other k-points, a higher cutoff or HSE06 moved the value at 300 K by under 2%. Twice the atoms moved Al₂O₃'s by 2%, and SiO₂'s by −1 ± 8%. VASP's force constants, with our own sum, agreed within 3% in two cells.", "cautions": ["Some of these results are doubtful; see the notes after them."], "at_300_k_w_per_m_k": 1.22, "its_standard_error_over_the_cells": 0.04, "by_cell_at_300_k_w_per_m_k": {"1": 1.21, "2": 1.28, "3": 1.13, "4": 1.14, "5": 1.2, "6": 1.37}, "thermal_diffusivity_at_300_k_mm2_per_s": 0.59, "by_temperature_w_per_m_k": {"100 K": 0.476, "150 K": 0.748, "200 K": 0.954, "250 K": 1.11, "300 K": 1.22, "400 K": 1.38, "500 K": 1.47, "600 K": 1.53}, "notes_on_the_results": {"cautions": ["In cell 6, some interpolated modes away from Γ are imaginary, and are left out.", "In cells 2, 4, 5 and 6, halving or doubling the Gaussian changes the value at 100 K by 12 to 15%."]}}, "minimum_thermal_conductivity": {"method": "Cahill and Pohl's formula, for comparison, with the speeds of sound from Voigt's averages of VASP's r²SCAN+rVV10 elastic constants. For those a learned potential proposed how the ions follow a strain.", "known_error": "For about 75 oxides and nitrides, the value at 300 K was a median 1.0 times the measured one, and 0.7 to 1.6 for eight in ten. Such cells' Young's moduli average about a fifth under the measured ones, so the speeds are probably a tenth low.", "longitudinal_and_transverse_speeds_km_per_s": [8.78, 4.97], "at_300_k_w_per_m_k": 1.5, "at_high_temperature_w_per_m_k": 2.0}, "thermodynamics": {"method": "Our harmonic sums over the same r²SCAN+rVV10 modes of our DFT code, at constant volume.", "known_error": "They weren't checked against measurements. They leave out anharmonicity, expansion, the glass transition and the configurational entropy.", "heat_capacity_j_per_g_k": {"100 K": 0.195, "150 K": 0.351, "200 K": 0.493, "250 K": 0.615, "300 K": 0.717, "400 K": 0.871, "500 K": 0.972, "600 K": 1.04}, "vibrational_entropy_at_300_k_j_per_k_and_mole_of_atoms": 11.4, "zero_point_energy_mev_per_atom": 106.0}, "vibrations": {"method": "Our sums over the same harmonic r²SCAN+rVV10 modes and Allen–Feldman diffusivities of our DFT code, with the cells pooled. A participation ratio is 1 where all atoms share a mode's energy equally.", "known_error": "They weren't checked against measurements. In four cells of various glasses, VASP's wavenumbers agreed within about 5 cm⁻¹ (root mean square). So small a cell describes the lowest band poorly, and overstates a localised mode's participation ratio.", "columns": ["per cent of the modes", "their mean diffusivity in mm²/s", "per cent of the conductivity at 300 K", "their mean participation ratio at Γ", "per cent of the infrared intensity at Γ, by the Born charges of every cell"], "by_wavenumber_per_cm": {"0 to 100": [1.7, 1.707, 8.6, 0.16, 0.2], "100 to 200": [8.7, 0.87, 21.3, 0.41, 0.8], "200 to 300": [12.7, 0.704, 23.3, 0.46, 1.7], "300 to 400": [13.6, 0.611, 19.5, 0.49, 3.8], "400 to 500": [12.0, 0.497, 12.1, 0.48, 6.7], "500 to 600": [8.5, 0.413, 6.0, 0.42, 6.4], "600 to 700": [7.7, 0.319, 3.4, 0.35, 6.4], "700 to 800": [8.0, 0.226, 2.0, 0.3, 12.2], "800 to 900": [8.0, 0.212, 1.5, 0.23, 21.9], "900 to 1000": [7.7, 0.208, 1.0, 0.2, 22.4], "1000 to 1100": [6.8, 0.251, 0.8, 0.2, 11.0], "1100 to 1200": [3.5, 0.226, 0.3, 0.1, 4.5], "1200 to 1300": [1.0, 0.083, 0.0, 0.03, 1.8], "1300 to 1400": [0.1, 0.027, 0.0, 0.02, 0.3]}}, "dielectric_response": {"method": "Perturbation theory in r²SCAN+rVV10 by our DFT code, on a shifted 2×2×2 mesh, with the ions' part from the harmonic modes at Γ. One soft mode can dominate that part in a cell, so these are medians over every cell.", "known_error": "These weren't themselves checked against measurements. In 356 oxide cells both constants were a median 2% above those of a method in VASP, whose static constant erred by about 25% against measured oxides. That one was 1.6 to 1.8 times too high for five of nine films with much La or Zr, and only 0.4 to 0.6 of the four highest measured constants, those of Nb₂O₅, SrTa₂O₆, LaLuO₃ and a bismuth borate.", "electronic_dielectric_constant": 3.38, "static_dielectric_constant": 7.57, "mean_born_charges_e": {"Mg": 2.14, "N": -2.26, "O": -1.92, "Si": 3.21}}, "run_times": ["r²SCAN+rVV10 relaxation, perturbation theory with a field and Allen–Feldman sums in our DFT code, 6 runs (98 to 103 atoms): 300 to 475 s each on 16 vCPUs (AMD EPYC)."]}